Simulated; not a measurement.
{"formula": "BaCu2Sb2Se6", "space_group": "P-1", "property": "orbital make-up of the electronic states", "method": {"name": "r²SCAN+rVV10, with Löwdin's projections of the states", "program": "our DFT code", "known_error": "In our tests on 61 crystals, our DFT code and VASP agreed within 0.05 eV on a centre and 1 point on a share nine times in ten, but another choice of orbitals often changes a share by 10 to 60% of itself, and typically moves a centre by 0.1 eV, or by 0.3 for an early metal's d and 0.7 for a metal's p."}, "notes": ["Our DFT code projects the states on free atoms' orbitals, made orthogonal by Löwdin's method, and our own script averages over energy, so counts and shares are approximate.", "A shell's centre is the mean energy of the middle 80% of its filled states, over all its element's atoms, and its marks are the means around their 10% and 90% points. Its count includes its share of the bonds, so a formally empty shell has one too.", "Energies are from the valence-band top, and states are counted down to −12 eV, or −17 for Ba 5p, Sb 5s, Sb 5p and Se 4p. A shell may have gaps between its marks, so its centre is a mean and needn't be a level. Weight in a distant band can pull a mark far out, and the centre too.", "The shares of the highest filled and the lowest empty state are means over any states that are degenerate with them. Those within 0.3 eV can differ, since a flatter band nearby can outweigh that state.", "The rest of the states lies in shells that aren't named, such as most elements' outer s, or in no orbital, as between the atoms. Most metals' empty p shells aren't projected on, so their neighbours' counts and shares take in part of that weight.", "The empty d shell of Ba is projected on for the shares, and not for the counts.", "The d shell of Ba is wide enough to take in part of the neighbours' states, so its weight in the filled states can be too high.", "These states are calculated without spin–orbit coupling, which would split Ba 5p, Sb 5p and Se 4p.", "The remaining notes are on the crystal's structure and ground state.", "r²SCAN+rVV10 puts Cu's and Ag's filled d levels too high, so such a compound's gap is typically 0.6 to 1.1 eV too narrow, and can close."], "values": {"filled_shells": {"Ba 5p": {"electrons_per_atom": 6.0, "centre_eV": -13.0, "lower_mark_eV": -13.9, "upper_mark_eV": -12.4}, "Cu 3d": {"electrons_per_atom": 9.8, "centre_eV": -1.86, "lower_mark_eV": -3.2, "upper_mark_eV": -0.8}, "Sb 5s": {"electrons_per_atom": 1.8, "centre_eV": -8.76, "lower_mark_eV": -13.7, "upper_mark_eV": -1.5}, "Sb 5p": {"electrons_per_atom": 2.6, "centre_eV": null, "lower_mark_eV": null, "upper_mark_eV": -1.5}, "Se 4p": {"electrons_per_atom": 4.7, "centre_eV": -2.79, "lower_mark_eV": -5.6, "upper_mark_eV": -0.7}}, "shares_within_0.3_eV_of_the_valence_band_top_percent": {"Se 4p": 59, "Cu 3d": 30, "Sb 5s": 4, "Sb 5p": 3, "Ba 5d": 1, "the rest": 3}, "shares_within_0.3_eV_of_the_conduction_band_bottom_percent": {"Se 4p": 41, "Sb 5p": 31, "Cu 3d": 7, "Sb 5s": 7, "Ba 5d": 3, "the rest": 11}, "shares_of_the_highest_filled_state_percent": {"Se 4p": 63, "Cu 3d": 25, "Sb 5s": 6, "Sb 5p": 2, "the rest": 3}, "shares_of_the_lowest_empty_state_percent": {"Sb 5p": 38, "Se 4p": 31, "Cu 3d": 9, "Sb 5s": 6, "Ba 5d": 4, "the rest": 12}}, "structure": {"cell": {"a": 6.063, "b": 7.335, "c": 8.585, "alpha": 77.52, "beta": 72.88, "gamma": 65.78}, "sites": [["Ba", "1a", 0, 0, 0], ["Cu", "2i", 0.4327, 0.1988, 0.6727], ["Sb", "2i", 0.1229, 0.2144, 0.4545], ["Se", "2i", -0.0046, 0.3812, 0.7242], ["Se", "2i", 0.2823, 0.8043, 0.5903], ["Se", "2i", 0.4087, 0.0748, 0.1321]], "relaxed_in": "r²SCAN+rVV10", "starting_structure": "a calculated one from the Alexandria database"}, "ground_state": {"method": "r²SCAN+rVV10", "program": "our DFT code", "energy_above_hull_meV_per_atom": 150, "magnetic_order": "none"}, "notes_on_the_results": {"notes": ["Part of Sb 5p lies far down, among the s bands, which pull its lower mark down to −11.6 eV, and can pull its centre too, which comes out at −4.54 eV, so neither is given as a value.", "The highest energy at which Ba 5p holds most of the states is −12.38 eV, and the next band begins 0.20 eV above that."]}, "run_times": {"this_property": ["Our DFT code, r²SCAN+rVV10 single point with density of states, 2 runs (11 atoms, 120 k-points, 693-point k-mesh for the density of states): 71 to 78 s each on 16 vCPUs (AMD EPYC).", "Of these, the runs added for the analysis of the shells (methods run: r²SCAN+rVV10) used 21 vCPU-minutes.", "Of these, the runs added for the analysis of the band edges (methods run: r²SCAN+rVV10) used 19 vCPU-minutes.", "A calculation may also rest on runs that weren't added for it."]}}